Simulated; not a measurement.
{"formula": "Mo2Ni3P", "space_group": "P6_3/mmc", "property": "relaxed structure and formation energy", "method": {"name": "r²SCAN", "program": "dft", "known_error": "On magnetic metals in our tests, it missed measured formation enthalpies by 0.08 eV per atom and volumes by 2% on average. Its competing phases and elements may have used any of our builds. Put on one zero, their energies agreed within 0.13 meV per atom in nine of ten, but about one magnetic run in fifty ended in another state."}, "notes": ["A learned potential took the relaxation's first steps, and DFT finished it. No distortion of lower symmetry was looked for, except any that an order of spins or orbitals brings, so the crystal may be unstable against one.", "The hull is built from a list of measured and predicted phases of these elements, in the same method. Most of those were relaxed by a learned potential and then loosely by DFT, which in a few left the potential's cell as it was.", "In our tests the cohesive energies of 22 transition metals missed by 0.4 eV per atom on average, and a compound carries its elements' errors in proportion.", "The states at the Fermi level are averaged over about 0.1 eV.", "The formation energy is relative to bcc Mo, ferromagnetic fcc Ni and black P (measured enthalpies usually start from red P or else from white P, which lies higher).", "Our list of phases has no other structure of this formula, so none was compared.", "The relaxed crystal is itself among the listed phases, one from the Materials Project."], "caution": "Some of these results are doubtful; see the notes after them.", "structure": {"cell": {"a": 4.722, "c": 7.342}, "sites": [["Mo", "4f", "1/3", "2/3", 0.0643], ["Ni", "6h", 0.832, 0.664, 0.25], ["P", "2a", 0, 0, 0]], "relaxed_in": "r²SCAN", "before_relaxation": {"source": "a calculated one from the Materials Project", "space_group": "P6_3/mmc", "cell": {"a": 4.755, "c": 7.389}, "sites": [["Mo", "4f", "1/3", "2/3", 0.0642], ["Ni", "6h", 0.8321, 0.6642, 0.25], ["P", "2a", 0, 0, 0]]}}, "values": {"formation_energy_eV_per_atom": -0.322, "energy_above_hull_meV_per_atom": 0, "cohesive_energy_eV_per_atom": 5.09, "band_gap_eV": 0.0, "states_at_fermi_level_per_eV_per_atom": 0.49, "unenhanced_sommerfeld_coefficient_mJ_per_K2_per_mol_of_atoms": 1.15, "density_g_per_cm3": 9.34, "volume_Å3_per_atom": 11.82, "magnetic_order": "ferromagnetic", "kind_of_order_is_decided_in_this_method": false, "net_moment_μB_per_formula_unit": 1.24, "dimensions_of_bonding": 3, "is_polar": false, "nearest_neighbours_Å": {"Ni–P": 2.29, "Mo–Ni": 2.67}, "neighbours": {"Mo": "9 Ni (3 at 2.67 and 6 at 2.73 Å), 4 Mo (1 at 2.73 and 3 at 2.89 Å) and 3 P at 2.77 Å", "Ni": "2 P at 2.29 Å, 4 Ni (2 at 2.34 and 2 at 2.38 Å) and 6 Mo (2 at 2.67 and 4 at 2.73 Å)", "P": "6 Ni at 2.29 Å and 6 Mo at 2.77 Å [PNi₆Mo₆ icosahedron]"}, "lowest_mixture_of_other_formulas": [{"formula": "MoNiP", "space_group": "P-62m", "share_of_atoms": 0.5, "formation_energy_eV_per_atom": -0.579, "structure_is_from": "the Materials Project"}, {"formula": "MoNi3", "space_group": "Pmmn", "share_of_atoms": 0.444, "formation_energy_eV_per_atom": -0.054, "structure_is_from": "the Materials Project"}, {"formula": "Mo", "share_of_atoms": 0.056}], "energy_above_that_mixture_meV_per_atom": -9}, "measured": ["Measured: density 9.15 g/cm³ (MgZn2 type, X-ray density, X-ray diffraction)."], "notes_on_the_results": {"notes": ["Through its 3 P, Mo shares edges with 3 Mo, and corners with 9 Mo (Mo–P–Mo 117 to 180°). That count leaves out Ni.", "The magnetic order is undecided, since the lowest states are too close to rank with confidence. DFT often gives a metal weak moments that the real one lacks, so this one's may not be real."]}, "run_times": {"relaxation_and_ground_state": ["The learned potential PET-OMat, first guess at the structure, which DFT may not use (12 atoms): 4 s on 4 vCPUs (AMD EPYC).", "r²SCAN single point, 6 runs (12 atoms): from 14 s (320 k-points, light settings) to 39 s (320 k-points, spin-polarised, light settings) on 4 vCPUs (Intel Xeon), summing to 2.7 min.", "r²SCAN single point, 11 runs (spin-polarised): from 19 s (12 atoms, 320 k-points, light settings) to 61 s (24 atoms, 484 k-points) on 16 vCPUs (Intel Xeon), summing to 6.2 min.", "r²SCAN relaxation (12 atoms, 320 k-points, spin-polarised, 5 steps): 16 s on 16 vCPUs (Intel Xeon).", "r²SCAN single point, 2 runs (24 atoms, spin-polarised, light settings): 62 s (160 k-points) and 4.0 min (256 k-points) on 16 vCPUs (Intel Xeon).", "r²SCAN single point with band energies (12 atoms, 968 k-points, bands at 138 k-points, spin-polarised): 33 s on 16 vCPUs (Intel Xeon).", "Together these used 3.4 vCPU-hours."]}}